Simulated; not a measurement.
{"material": "amorphous Al₅₁Y₂₈Si₂₁ oxide", "nominal_atomic_percent": {"Al": 19.58, "O": 61.61, "Si": 8.06, "Y": 10.75}, "how_its_cells_were_made": "The learned potential PET-MAD-S 1.6 cooled 6 melts of about 99 atoms (starting temperature 3800 to 4300 K) at 83 to 96 K/ps, with its pressure corrected to DFT's, to 45% of their starting temperature, and then to 300 K in a few ps. VASP, in r²SCAN+rVV10 without spin, then relaxed each glass's atoms and volume at 0 K. Springs kept the hot anions from pairing. So fast a quench leaves more disorder than a real glass has, and the composition may really crystallise or unmix.", "cells": 6, "density": {"method": "The volume that VASP's r²SCAN+rVV10 gave after the learned potential's quench.", "known_error": "It was 4% from the measured density (root mean square) in 45 oxide glasses and dense films.", "g_per_cm3": 3.63}, "thermal_conductivity": {"method": "Calculated by the harmonic theory of Allen and Feldman, in r²SCAN+rVV10 without spin, by our plane-wave PAW DFT code. That relaxed each cell's atoms again at its volume, to 0.003 eV/Å, and found its force constants by perturbation theory, at 500 eV and Γ. They were interpolated to 4×4×4 wavevectors, with the long-ranged forces of the Born charges. A mode's diffusivity sums its couplings to the others by the heat flux, and we gave that sum's delta function a Gaussian's standard deviation of 1.4 meV, which is four spacings of the lower half of the modes. The modes have Bose–Einstein statistics, and the structure is frozen at every temperature. Anharmonicity, the long free paths of sound waves, any electrons' heat and a film's interfaces are left out.", "known_error": "It usually reads low, and it failed its check on films. For about 55 bulk oxide glasses at room temperature, it gave a median 0.8 of the measured value, and 0.65 to 1.1 for eight in ten. About a quarter of those were measured as diffusivities, which we multiplied by our own heat capacities. For 19 oxide and nitride films the median was 0.8 too, but that range was 0.5 to 1.6, and it predicted the changes between one laboratory's films no better than assuming none. In–Zn and In–Ga–Zn oxides read 0.45 to 0.75, and no oxide of Hf or Zr could be checked. Other temperatures are nearly unchecked, and the cold values can be much lower still, as Si₃N₄'s was at 100 K.", "numerical_tests": "In tests on three to fourteen oxide cells each, other k-points, a higher cutoff or HSE06 moved the value at 300 K by under 2%. Twice the atoms moved Al₂O₃'s by 2%, and SiO₂'s by −1 ± 8%. VASP's force constants, with our own sum, agreed within 3% in two cells.", "at_300_k_w_per_m_k": 0.95, "its_standard_error_over_the_cells": 0.02, "by_cell_at_300_k_w_per_m_k": {"1": 0.932, "2": 0.961, "3": 0.937, "4": 1.05, "5": 0.877, "6": 0.94}, "thermal_diffusivity_at_300_k_mm2_per_s": 0.422, "by_temperature_w_per_m_k": {"100 K": 0.44, "150 K": 0.633, "200 K": 0.774, "250 K": 0.875, "300 K": 0.95, "400 K": 1.05, "500 K": 1.1, "600 K": 1.14}}, "minimum_thermal_conductivity": {"method": "Cahill and Pohl's formula, for comparison, with the speeds of sound from Voigt's averages of VASP's r²SCAN+rVV10 elastic constants. For those a learned potential proposed how the ions follow a strain.", "known_error": "For about 75 oxides and nitrides, the value at 300 K was a median 1.0 times the measured one, and 0.7 to 1.6 for eight in ten. Such cells' Young's moduli average about a fifth under the measured ones, so the speeds are probably a tenth low.", "longitudinal_and_transverse_speeds_km_per_s": [6.54, 3.45], "at_300_k_w_per_m_k": 1.2, "at_high_temperature_w_per_m_k": 1.4}, "thermodynamics": {"method": "Our harmonic sums over the same r²SCAN+rVV10 modes of our DFT code, at constant volume.", "known_error": "They weren't checked against measurements. They leave out anharmonicity, expansion, the glass transition and the configurational entropy.", "heat_capacity_j_per_g_k": {"100 K": 0.216, "150 K": 0.349, "200 K": 0.46, "250 K": 0.549, "300 K": 0.619, "400 K": 0.717, "500 K": 0.778, "600 K": 0.816}, "vibrational_entropy_at_300_k_j_per_k_and_mole_of_atoms": 15.5, "zero_point_energy_mev_per_atom": 86.0}, "vibrations": {"method": "Our sums over the same harmonic r²SCAN+rVV10 modes and Allen–Feldman diffusivities of our DFT code, with the cells pooled. A participation ratio is 1 where all atoms share a mode's energy equally.", "known_error": "They weren't checked against measurements. In four cells of various glasses, VASP's wavenumbers agreed within about 5 cm⁻¹ (root mean square). So small a cell describes the lowest band poorly, and overstates a localised mode's participation ratio.", "columns": ["per cent of the modes", "their mean diffusivity in mm²/s", "per cent of the conductivity at 300 K", "their mean participation ratio at Γ", "per cent of the infrared intensity at Γ, by the Born charges of every cell"], "by_wavenumber_per_cm": {"0 to 100": [4.6, 0.855, 13.9, 0.22, 0.7], "100 to 200": [14.4, 0.569, 27.7, 0.35, 3.3], "200 to 300": [15.2, 0.435, 20.8, 0.45, 7.4], "300 to 400": [13.7, 0.369, 14.3, 0.46, 9.2], "400 to 500": [12.0, 0.342, 10.0, 0.41, 12.6], "500 to 600": [10.0, 0.292, 6.1, 0.35, 10.6], "600 to 700": [8.2, 0.238, 3.3, 0.28, 12.5], "700 to 800": [7.0, 0.188, 1.7, 0.18, 13.4], "800 to 900": [6.9, 0.177, 1.3, 0.15, 14.1], "900 to 1000": [5.0, 0.165, 0.7, 0.11, 9.3], "1000 to 1100": [2.3, 0.164, 0.2, 0.07, 5.1], "1100 to 1200": [0.6, 0.075, 0.0, 0.02, 1.8]}}, "dielectric_response": {"method": "Perturbation theory in r²SCAN+rVV10 by our DFT code, on a shifted 2×2×2 mesh, with the ions' part from the harmonic modes at Γ. One soft mode can dominate that part in a cell, so these are medians over every cell.", "known_error": "These weren't themselves checked against measurements. In 356 oxide cells both constants were a median 2% above those of a method in VASP, whose static constant erred by about 25% against measured oxides. That one was 1.6 to 1.8 times too high for five of nine films with much La or Zr, and only 0.4 to 0.6 of the four highest measured constants, those of Nb₂O₅, SrTa₂O₆, LaLuO₃ and a bismuth borate.", "electronic_dielectric_constant": 2.97, "static_dielectric_constant": 10.3, "mean_born_charges_e": {"Al": 2.75, "O": -1.92, "Si": 3.17, "Y": 3.64}}, "run_times": ["r²SCAN+rVV10 relaxation, perturbation theory with a field and Allen–Feldman sums in our DFT code, 6 runs (99 atoms): 352 to 453 s each on 16 vCPUs (AMD EPYC)."]}